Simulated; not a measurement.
{"formula": "CaMg2Se3", "space_group": "Immm", "property": "lattice thermal conductivity", "of": {"temperature_K": 600}, "method": {"name": "the phonons' Boltzmann equation with three-phonon, four-phonon and isotope scattering, and wave-like tunnelling between branches, on forces from r²SCAN", "program": "The DFT code, phono3py 4.13 and FourPhonon 1.3, with our own scripts for the force constants", "known_error": "In our tests near 300 K, some in PBEsol, crystals that were too anharmonic for this method or had imaginary modes came out at 0.3 to 4 times the measured value."}, "notes": ["Ca and Mg are ordered here on sites with like surroundings, over which a real sample may mix them at random. The conductivity is the ordered model's. Scattering by disorder is left out, so the disordered alloy's may be several times lower, above all where it mixes unlike masses.", "An element's sites are numbered in the order in which the structure lists them.", "Wavevectors q are in the reciprocal axes of the conventional cell.", "The remaining notes are on the crystal's structure and ground state.", "The gap in r²SCAN is typically 20 to 30% too narrow, by our tests."], "caution": "Some of these results are doubtful; see the notes after them.", "structure": {"cell": {"a": 3.962, "b": 5.699, "c": 11.921}, "sites": [["Ca", "2a", 0, 0, 0], ["Mg", "4i", 0, 0, 0.333], ["Se", "2d", 0.5, 0, 0.5], ["Se", "4j", 0.5, 0, 0.1786]], "relaxed_in": "r²SCAN", "starting_structure": "a calculated one from the Alexandria database"}, "values": {"conductivity_W_per_m_K": null}, "ground_state": {"method": "r²SCAN", "program": "dft", "energy_above_hull_meV_per_atom": 38, "magnetic_order": "none"}, "notes_on_the_results": {"notes": ["The conductivity isn't settled, since at 600 K the calculated widths of its phonons are on average 13.6% of their frequencies, and we trust this perturbation theory only up to 8%. Without four-phonon scattering, whose calculated rates are unsure once they are so high, the mean width would be 6.4%. The fitted force constants give no imaginary phonon.", "The solution itself came to 1.52 W/(m K), as a mean over directions. That and the figures below may be far off, and count as no values. In our tests, crystals that were too anharmonic mostly came out at 0.4 to 0.9 times their measured conductivities, but CuI at 4 times. The force constants were fitted to the forces in 156 randomly displaced supercells, with Born charges found by perturbation theory with r²SCAN.", "By direction, the solution came to 1.71 W/(m K) along a, 1.51 along b and 1.33 along c.", "The heat capacity is 1.82 MJ/(m³ K). In displacements as large as classical thermal motion's, the cubic forces are 26% of the harmonic ones. The strongest bonds set that figure, which says little of a loosely held atom. Over all the modes, most of which carry little heat, the phonons' widths are on average 13.6% of their frequencies, and would be 6.4% without four-phonon scattering. Four-phonon collisions make 30% of the scattering of those that carry the heat.", "Half of the heat is carried by phonons below 59 cm⁻¹, and nine tenths below 159, in a spectrum that reaches 310. Half is carried by free paths of over 6.4 nm, in modes that hold 1.1% of the heat capacity. Half is carried by phonons that are faster than 2.7 km/s, and half by those that live longer than 2.5 ps. These medians follow whichever modes still carry the heat, so more scattering can raise them.", "By frequency, in steps of 25 cm⁻¹ from zero, the shares of the heat are 18, 26, 17, 14, 9, 4, 3, 1, 1 and 2%, with 3% above 250. By branch, counted from the lowest at each wavevector, the first 6 carry 27, 26, 18, 6, 4 and 3%, and the other 12 together 17%.", "These are the 8 modes with the largest shares of the heat on this mesh of 2,210 wavevectors, each with its number of equivalent wavevectors, its frequency, speed and lifetime, and their joint share: branch 2 at q = (0, 1/13, 0), ×2, 14 cm⁻¹, 3.0 km/s, 110 ps, 3.9%; branch 1 at q = (1/17, 1/13, 1/5), ×8, 27 cm⁻¹, 3.0 km/s, 29 ps, 3.7%; branch 2 at q = (1/17, 0, 0), ×2, 15 cm⁻¹, 3.0 km/s, 87 ps, 3.5%; branch 2 at q = (1/17, 0, 1/5), ×4, 23 cm⁻¹, 3.0 km/s, 43 ps, 3.1%; branch 3 at q = (1/17, 0, 0), ×2, 27 cm⁻¹, 5.3 km/s, 16 ps, 2.0%; branch 1 at q = (0, 1/13, 0), ×2, 13 cm⁻¹, 2.9 km/s, 60 ps, 2.0%; branch 3 at q = (0, 0, 1/5), ×2, 30 cm⁻¹, 5.3 km/s, 13 ps, 1.9%; branch 1 at q = (1/17, 0, 1/5), ×4, 22 cm⁻¹, 2.8 km/s, 28 ps, 1.8%. The modes nearest Γ also stand for the longer waves that the mesh misses, so their shares, and those of the lowest frequencies, depend on the mesh. The four-phonon rates are sampled at random, so the lifetime and share of a mode that is scattered mostly that way can be far off.", "It would be 47% higher without four-phonon scattering, the same with one isotope of each element, and the same by relaxation times. Tunnelling between modes gives 25% of it, or 0.38 W/(m K), which is left out of the shares of the heat above. Our own correction for the longest sound waves, which phono3py's mesh samples poorly, gives 8% of the conductivity. In grains of 100 nm, whose walls scatter every phonon, it is 1.27 W/(m K), or 84% as much. That includes 0.38 W/(m K) of tunnelling, which was calculated again with the walls' scattering added to the modes' widths. Of the heat in those grains, tunnelling aside, half is carried below 74 cm⁻¹ and nine tenths below 181, and the lowest three branches carry 64%. With tunnelling, the conductivity within such a grain is 1.41 W/(m K) along a, 1.26 along b and 1.14 along c. Tunnelling isn't calculated again for the mean values without four-phonon scattering and with one isotope of each element, but is held at 0.38 W/(m K).", "By the fitted force constants, the lowest optical mode at Γ is 86 cm⁻¹, moving the atoms mostly along a, with 92% of its kinetic energy on Se (74% on Se1 and 17% on Se2); and the lowest mode of the waves that double the cell, at the zone-boundary point q = (0, 0, 1), is 61 cm⁻¹, moving the atoms mostly along a, with 93% of its kinetic energy on Se (74% on Se1 and 20% on Se2). A mode can be low because its atoms are heavy, so these shares needn't show which atom is held most loosely.", "At 600 K its phonons are strongly damped. Heat then also shifts their frequencies, which is left out, and can change the value by a third or more.", "A separate calculation of its harmonic spectrum, by frozen waves, found no imaginary mode at its own wavevectors."]}, "run_times": {"this_property": ["Drawing of randomly displaced supercells: 2 s on 4 vCPUs (AMD EPYC).", "r²SCAN single point, 146 runs: from 10 s (18 atoms, 12 k-points) to 30 s (30 atoms, 12 k-points) on 4 vCPUs (AMD EPYC), summing to 49 min.", "r²SCAN single point, 14 runs: from 7 s (18 atoms, 48 k-points) to 18 s (30 atoms, 32 k-points) on 16 vCPUs (AMD EPYC), summing to 2.6 min.", "r²SCAN DFPT permittivity and Born charges with their ground state (6 atoms, 120 k-points, further k-points of its own for the field's response): 17 s on 16 vCPUs (AMD EPYC).", "phono3py and FourPhonon, phonon Boltzmann transport with three-phonon scattering and randomly sampled four-phonon processes, after a fit of force constants to given forces (6 atoms, 2,210 three-phonon q-points): 8.1 min on 16 vCPUs (Intel Xeon).", "Together these used 6.2 vCPU-hours."]}}